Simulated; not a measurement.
{"formula": "NaCdAlCl6", "space_group": "P312", "property": "effective masses", "method": {"name": "r²SCAN+rVV10 without spin–orbit coupling or phonons, as the bare bands' conductivity masses, averaged over each edge's carriers at 300 K", "program": "The DFT code and BoltzTraP2 26.3.1", "known_error": "We have no test on bands as narrow as its holes', whose masses depend strongly on the functional, and whose real carriers often hop as small polarons, while in our tests the electrons' masses of 12 semiconductors were 8% off HSE06's."}, "notes": ["A carrier's mass is the harmonic mean over directions.", "The distance to the next band is the least at one k-point, among the states within 0.1 eV of the edge.", "Spin–orbit coupling splits a degenerate valence top, and can make the holes' density-of-states mass lighter.", "The remaining notes are on the crystal's structure and ground state.", "The gap of a halide in r²SCAN+rVV10 is typically 25 to 35% too narrow, by our tests."], "structure": {"cell": {"a": 6.39, "c": 5.958}, "sites": [["Na", "1a", 0, 0, 0], ["Cd", "1d", "1/3", "2/3", 0.5], ["Al", "1f", "2/3", "1/3", 0.5], ["Cl", "6l", 0.374, 0.0328, 0.7296]], "relaxed_in": "r²SCAN+rVV10", "starting_structure": "a calculated one from the Alexandria database"}, "values": {"electron_mass_mₑ": 0.46, "electron_masses_by_direction_mₑ": {"in the ab plane": 0.44, "along c": 0.52}, "electron_density_of_states_mass_mₑ": 0.45, "effective_density_of_conduction_states_at_300_K_per_cm3": 7.6e+18, "conduction_bottom_at": "Γ", "distance_to_the_next_conduction_band_eV": 0.78, "hole_mass_mₑ": 5.6, "hole_masses_by_direction_mₑ": {"in the ab plane": 4.7, "along c": 9.4}, "hole_density_of_states_mass_mₑ": 19, "effective_density_of_valence_states_at_300_K_per_cm3": 2.1e+21, "valence_top_at": "A", "distance_to_the_next_valence_band_eV": 0.0}, "ground_state": {"method": "r²SCAN+rVV10", "program": "dft", "energy_above_hull_meV_per_atom": 31, "magnetic_order": "none"}, "notes_on_the_results": {"notes": ["Two bands meet at the valence top, to within 5 meV."]}, "run_times": {"this_property": ["r²SCAN+rVV10 single point with band energies, 2 runs (9 atoms, 4×4×4 k-mesh): 5 s (bands at 1 k-point) and 11 s (bands at 44 k-points) on 4 vCPUs (Intel Xeon).", "r²SCAN+rVV10 single point with band energies, 4 runs (9 atoms, 4×4×4 k-mesh): from 7 s (bands at 255 k-points) to 17 s (bands at 277 k-points) on 16 vCPUs, summing to 46 s.", "BoltzTraP2, band interpolation and Boltzmann transport (9 atoms, 6 bands, 540 irreducible k-points): 7 s on 4 vCPUs (Intel Xeon).", "Together these used 14 vCPU-minutes."]}}